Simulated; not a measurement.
{"formula": "Ba2Pt4SnGe3", "space_group": "P-4m2", "property": "optical response and colour of a metal", "method": {"name": "r²SCAN", "program": "dft", "known_error": "In our tests on 21 metals, its reflectance near 633 nm missed the measured one by 4 percentage points in the median, but by 19 to 28 in copper, TiN and AuAl₂, and in an earlier test by 38 in VN."}, "notes": ["The spectrum is that of independent particles, without local fields or spin–orbit coupling. The free electrons' damping isn't calculated, but taken as 0.1 eV. The transitions between bands are smeared by 0.1 eV, and their lifetimes, which would smooth peaks and dips, are left out.", "A reflectance is a flat surface's at normal incidence, and the colour is that of its mirror reflection in daylight. They and ε are means over polarisations. The film is free-standing and has that mean ε, and the sunlight is AM1.5G. The sphere is far smaller than the wavelength, and a value for a range is a mean over photon energy.", "The lowest plasmon is taken as the first energy at which ε₁ rises through zero with an ε₂ under 2, or under 5 if that zero is sharp. The strongest peak of energy loss can lie far higher. Over 8 eV ε₁ often grazes zero, so the plasmon can be many eV wide, and another zero could have counted. Its energy hasn't been tested against measurement."], "structure": {"cell": {"a": 4.586, "c": 10.308}, "sites": [["Ba", "2g", 0, 0.5, 0.2461], ["Pt", "1a", 0, 0, 0], ["Pt", "1b", 0.5, 0.5, 0], ["Pt", "2g", 0, 0.5, 0.6335], ["Sn", "1c", 0.5, 0.5, 0.5], ["Ge", "1d", 0, 0, 0.5], ["Ge", "2g", 0, 0.5, 0.8852]], "relaxed_in": "r²SCAN", "starting_structure": "a calculated one from the Alexandria database"}, "values": {"unscreened_plasma_energy_of_free_electrons_eV": 4.36, "least_unscreened_plasma_energy_over_polarisations_eV": 2.95, "polarisation_of_plasmon_and_onset": "across c", "lowest_plasmon_eV": 12.49, "interband_onset_eV": null, "reflectance_percent": {"450 nm": 47, "550 nm": 60, "633 nm": 60, "650 nm": 60}, "permittivity_at_633_nm": {"ε1": -7.4, "ε2": 16}, "interband_ε2": {"0.5 eV": 48, "0.75 eV": 39, "1 eV": 34, "1.25 eV": 24, "1.5 eV": 22, "2 eV": 15, "3 eV": 6.1, "5 eV": 7.0}, "plasmonic_quality_−ε1/ε2_at_633_nm": 0.46, "colour_CIELAB": {"L*": 82, "a*": -5, "b*": 12, "C*": 13}, "sunlight_absorbed_by_an_opaque_piece_percent": 39, "daylight_through_a_10_nm_film_percent": 32, "width_of_hyperbolic_range_eV": 0.0, "absorption_of_a_small_sphere_in_water_um2_per_um3": {"400 to 700 nm": 27, "700 to 1350 nm": 5.7}, "mean_interband_ε2_from_800_to_2500_nm": 32}, "ground_state": {"method": "r²SCAN", "program": "dft", "energy_above_hull_meV_per_atom": 56, "magnetic_order": "none"}, "notes_on_the_results": {"notes": ["The free electrons' plasma energy is 4.36 eV (4.9 across c and 3.0 along c). The plasmon is given for light polarised across c, where the crystal conducts best. That polarisation's ε₁ first rises through zero at 3.53 eV, but with an ε₂ of 6.5 that is too damped to count as a plasmon. The lowest zero that is sharp, or has little loss, is the plasmon at 12.49 eV. By axis, the lowest plasmons are: none under 8 eV (a zero at 3.53 eV is too damped) across c and 2.89 eV (a zero at 0.58 eV is too damped) along c.", "Up to 8 eV, the mean ε₂ of the transitions between bands has a local peak of 7.9 at 5.3 eV. For light polarised across c, the ε₂ of the transitions between bands is already over 1 at 0.3 eV, the lowest energy that is looked at, so no onset is given. A clear window, in which it stays under 1 just above the plasmon, is looked for only where the plasmon lies under 5 eV.", "At 633 nm, by axis, ε is −3.4 + 15i across c and −15 + 19i along c. Depending on the polarisation, it reflects 54% across c and 71% along c, a contrast of 18 points by the unrounded values.", "Between 0.5 and 5 eV, a small sphere of it in water absorbs with its most prominent peak at 2.76 eV, where its cross-section for each volume is 49 μm² per μm³ and ε is −2.0 + 3.5i for the polarisation that absorbs most. The sphere's plasmon needs ε₁ near −3.5 and a small ε₂.", "From 2.89 eV to 3.53 eV, ε₁ is negative for one polarisation and positive for another, and that is the widest of several such stretches. But to count as hyperbolic it has to be larger in size than ε₂ in both, and no such range is 0.05 eV wide. Within that stretch it comes nearest at 2.94 eV, where ε is −1.3 + 7.2i across c and 0.76 + 3.5i along c."]}, "run_times": {"this_property": ["r²SCAN single point with independent-particle optics (10 atoms, 294 k-points, 147-point k-mesh for the optics, 170 bands, k·p interpolation between the k-points): 1.9 min on 4 vCPUs (AMD EPYC)."]}}